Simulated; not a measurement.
{"formula": "Na2SiO2(OH)2·4H2O", "space_group": "P-1", "property": "point defect", "of": {"defect": "O vacancy", "site_is_one_of": [["O", "2i", 0.0868, 0.2745, 0.4215], ["O", "2i", 0.1286, 0.2398, 0.8729], ["O", "2i", 0.1722, 0.5959, 0.8868], ["O", "2i", 0.2598, 0.9761, 0.3511], ["O", "2i", 0.3254, 0.8167, 0.5766], ["O", "2i", 0.3847, 0.1541, 0.1551], ["O", "2i", 0.4198, 0.5964, 0.3032], ["O", "2i", 0.4876, 0.1483, 0.857]]}, "method": {"name": "DD-RSH-CAM supercell at one k-point, with the atoms held where r²SCAN+rVV10 left them after a search in PBEsol, and corrected for its size", "program": "VASP 6.6.1, with our DFT code for the band gap and the permittivities, and pydefect 0.10.1 for the correction", "known_error": "Seven anion vacancies' levels were 0.2 eV from measured ones on average."}, "notes": ["Only the nearest neighbours are listed, so longer bonds may be left out.", "In our tests on nine oxides of Zn, Cd or main-group metals, DD-RSH-CAM's gap was always wider than the measured one, by 0.7 eV on average. So this gap may be too wide, and levels may lie nearer one edge or both than is given.", "The remaining notes are on the crystal's structure and ground state.", "The gap in r²SCAN+rVV10 is typically 20 to 30% too narrow, by our tests."], "caution": "Some of these results are doubtful; see the notes after them.", "structure": {"cell": {"a": 6.593, "b": 7.843, "c": 8.425, "alpha": 108.71, "beta": 98.05, "gamma": 105.1}, "sites": [["Na", "2i", 0.129, 0.3133, 0.1612], ["Na", "2i", 0.3168, 0.5429, 0.6502], ["H", "2i", 0.0062, 0.8437, 0.2143], ["H", "2i", 0.0703, 0.7697, 0.5797], ["H", "2i", 0.1395, 0.1671, 0.4131], ["H", "2i", 0.1533, 0.469, 0.8915], ["H", "2i", 0.2488, 0.1908, 0.8454], ["H", "2i", 0.2821, 0.9181, 0.4399], ["H", "2i", 0.2912, 0.6869, 0.9879], ["H", "2i", 0.3846, 0.6795, 0.4051], ["H", "2i", 0.422, 0.139, 0.0422], ["H", "2i", 0.4586, 0.68, 0.2385], ["Si", "2i", 0.4699, 0.0359, 0.2667], ["O", "2i", 0.0868, 0.2745, 0.4215], ["O", "2i", 0.1286, 0.2398, 0.8729], ["O", "2i", 0.1722, 0.5959, 0.8868], ["O", "2i", 0.2598, 0.9761, 0.3511], ["O", "2i", 0.3254, 0.8167, 0.5766], ["O", "2i", 0.3847, 0.1541, 0.1551], ["O", "2i", 0.4198, 0.5964, 0.3032], ["O", "2i", 0.4876, 0.1483, 0.857]], "relaxed_in": "r²SCAN+rVV10", "starting_structure": "a calculated one from the Materials Project"}, "values": {"host_band_gap_eV": 9.77, "stable_charges": [2, 0], "further_charges_may_be_stable": true, "transition_levels": [{"charges": "+2/0", "above_valence_band_eV": 4.69, "below_conduction_band_eV": 5.08}]}, "ground_state": {"method": "r²SCAN+rVV10", "program": "our DFT code", "energy_above_hull_meV_per_atom": 3, "magnetic_order": "none"}, "notes_on_the_results": {"notes": ["Charges from +2 to 0 were calculated, in a supercell of 126 atoms whose images lie 9.5 Å apart. There, at one mean-value k-point, away from Γ, VASP relaxed eight defect structures with PBEsol, and then, with r²SCAN+rVV10, the best at each charge that the defect held. A relaxation stops, often at its first step in the second functional, once it is predicted to gain under 4 meV more in the first or 8 meV in the second, and that gain is counted. One that runs out of steps may have up to 50 meV left. The size correction (after Kumagai and Oba) uses a static permittivity of 4.3 to 5.3 by axis. Of the eight sites that O has, only three were calculated.", "VASP then ran DD-RSH-CAM on three of the defect's structures and on the perfect cell, with the atoms held. Those are the states that were stable in r²SCAN or might become so, and the hybrid hasn't tested any other charge. The valence-band top is the perfect cell's highest level, moved by r²SCAN's step from its k-point to the true top, and the gap of 9.8 eV is DD-RSH-CAM's by our DFT code. DD-RSH-CAM's share of exact exchange falls from 100% at short range to 46% at long range, which is the inverse of the crystal's electronic permittivity, and is half way between at 0.4 Å.", "As the Fermi level rises through the gap, the defect's charge goes from +2 to 0. (+2/0) lies 4.69 eV above the valence-band top and 5.08 eV below the conduction-band bottom. It takes more than one electron at once (negative U), and there the charge +1 lies 0.91 eV higher. No negative state was found to be stable in the gap.", "Counting from the valence-band top, the study from r²SCAN+rVV10's energies, in HSE06's gap of 6.4 eV, has (+2/0) at 2.15 eV. That puts (+2/0) 4.25 eV below HSE06's conduction-band bottom.", "At a charge of +2, its nearest H (at first 0.99 Å away) moves about 0.75 Å outwards. At a charge of 0, one H atom nearby moves 1.1 Å, into the empty site, and then has 1 Si at 1.50 Å.", "At a charge of +2, DD-RSH-CAM leaves a force of 2.1 eV/Å, net of any in the perfect cell, on an atom, so that state might gain up to some tenths of an eV by relaxing.", "It didn't settle on every site, so a lower one may have been missed. No run was made at a negative charge, since the search stops where PBEsol shows no level of the defect's own for more electrons, so such a state isn't ruled out."]}, "run_times": {"this_property": ["Our DFT code, r²SCAN DFPT permittivity and Born charges with their ground state (42 atoms, 36 k-points, further k-points of its own for the field's response): 36 s on 16 vCPUs (Intel Xeon).", "Our DFT code, RPA@r²SCAN dielectric matrix at one q-point with its ground state (42 atoms, 2 k-points, 1,611 empty bands, 150 eV screening cutoff): 42 s on 16 vCPUs (AMD EPYC).", "Our DFT code, DD-RSH-CAM single point (42 atoms, 18 k-points): 2.0 min on 16 vCPUs (AMD EPYC).", "Our DFT code, DD-RSH-CAM's screened stand-in single point with band energies (42 atoms, 18 k-points, bands at 1 k-point): 2.4 min on 16 vCPUs (Intel Xeon).", "Our DFT code, r²SCAN single point, 2 runs (42 atoms): 7 s (36 k-points) and 17 s (120 k-points) on 16 vCPUs (AMD EPYC).", "Our DFT code, r²SCAN single point with band energies, 2 runs (42 atoms, 36 k-points): 11 s (bands at 30 k-points) and 21 s (bands at 145 k-points) on 16 vCPUs (AMD EPYC).", "Our DFT code, HSE06 single point with band energies (42 atoms, 18 k-points, bands at 1 k-point): 1.7 min on 16 vCPUs (AMD EPYC).", "Our DFT code, r²SCAN single point with band energies (42 atoms, 60 k-points, bands at 4 k-points): 26 s on 16 vCPUs (AMD EPYC).", "Our DFT code, r²SCAN DFPT Γ-point phonons, permittivity and Born charges with their ground state (42 atoms, 36 k-points, further k-points of its own for the field's response): 87 s on 16 vCPUs (AMD EPYC).", "pydefect, finite-size charge corrections, 10 runs: 2 to 4 s each on 4 vCPUs, summing to 27 s.", "Its runs, timed or not, include those on the perfect crystal, and the semilocal search for the defect's structures."]}}